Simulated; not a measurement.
{"formula": "NaZnPO4", "space_group": "I-4", "property": "band gap", "method": {"name": "HSE06, without phonons or spin–orbit coupling, but for the values that name the coupling", "program": "dft", "known_error": "In our tests on crystals other than halides to which it gave 4 to 6 eV, HSE06 missed 14 measured band gaps by 0.4 eV on average, nearly always too narrow, and 28 edges of absorption by as much, either way."}, "notes": ["Coordinates of k are in the reciprocal axes of the conventional cell."], "caution": "The crystal's structure or ground state is in some doubt; see the notes after the results.", "values": {"band_gap_eV": 6.0, "gap_type": "indirect", "valence_top_at": "zone-boundary point k = (0.5, 0.5, 0)", "conduction_bottom_at": "Γ", "least_direct_gap_eV": 6.56, "least_direct_gap_at": "Γ", "band_gap_with_spin_orbit_eV": 6.0}, "structure": {"cell": {"a": 5.091, "c": 7.42}, "sites": [["Na", "2a", 0, 0, 0], ["Zn", "2b", 0, 0, 0.5], ["P", "2c", 0, 0.5, 0.25], ["O", "8g", 0.1456, 0.2951, 0.3659]], "relaxed_in": "r²SCAN", "starting_structure": "a calculated one from the Open Quantum Materials Database"}, "ground_state": {"method": "r²SCAN", "program": "dft", "energy_above_hull_meV_per_atom": 9, "band_gap_eV": 4.69, "magnetic_order": "none"}, "notes_on_the_results": {"notes": ["Spin–orbit coupling doesn't change the gap in r²SCAN on this structure, and so is taken not to change HSE06's.", "The remaining notes are on the crystal's structure and ground state.", "The crystal lies 9 meV per atom above another structure of this formula, in space group P2_1/c."]}, "run_times": {"this_property": ["HSE06 single point (7 atoms, 4×4×4 k-mesh): 10 s on 16 vCPUs (Intel Xeon).", "r²SCAN+SOC single point with band energies (7 atoms, 5×5×5 k-mesh, with a search for the band edges over many further k-points): 10 s on 16 vCPUs (Intel Xeon).", "Together these used 5.3 vCPU-minutes.", "Of these, the runs added for a study of the band edges with spin–orbit coupling (methods run: r²SCAN+SOC) used 2.7 vCPU-minutes.", "A calculation may also rest on runs that weren't added for it."]}}